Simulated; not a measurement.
{"formula": "Na2CdPaS4", "space_group": "P2/m", "property": "magnetic ground state among collinear orders", "method": {"name": "r²SCAN", "program": "dft", "known_error": "On compounds of Ce, Yb and the actinides in our tests, it told rightly whether a magnet has a net moment or is an antiferromagnet in 29 of 41, and gave moments to 30 of 43 that have no magnetic order. Its competing phases and elements may have used any of our builds. Put on one zero, their energies agreed within 0.13 meV per atom in nine of ten, but about one magnetic run in fifty ended in another state."}, "notes": ["The moments are spins alone, and a site's is that within a sphere whose radius is about 0.4 of its atom's shortest bond.", "A partly filled 5f shell has several states in r²SCAN, and a calculation can end in one that is up to 0.1 eV per atom above the lowest, with another gap and another ranking of the magnetic orders.", "The moments on protactinium are the spins alone, without the orbital moment, which opposes the spin and is usually as large or larger. The real moments on protactinium, and their order, may be quite different, or they may vanish.", "r²SCAN puts the filled 5f levels of protactinium too high and the empty ones too low, so the real gap may be much wider than r²SCAN's."], "caution": "Some of these results are doubtful; see the notes after them.", "values": {"magnetic_order": "antiferromagnetic", "kind_of_order_is_decided_in_this_method": false, "net_moment_μB_per_formula_unit": 0.0, "site_moments_μB": {"Pa": [0.93, -0.93]}, "list_of_orders": [{"order": "the ground state's order (spins opposed in all of the Pa–Pa pairs at 4.02 Å, none at 6.78 Å and none at 7.08 Å)", "energy_meV_per_magnetic_atom": -0.5}, {"order": "spins opposed in all of the Pa–Pa pairs at 4.02 Å, none at 6.78 Å and all at 7.08 Å", "energy_meV_per_magnetic_atom": -0.2}, {"order": "parallel spins", "energy_meV_per_magnetic_atom": 0}, {"order": "spins opposed in none of the Pa–Pa pairs at 4.02 Å, none at 6.78 Å and all at 7.08 Å", "energy_meV_per_magnetic_atom": 0.1}]}, "structure": {"cell": {"a": 6.777, "b": 4.02, "c": 7.076, "beta": 109.53}, "sites": [["Na", "1a", 0, 0, 0], ["Na", "1e", 0.5, 0.5, 0], ["Cd", "1f", 0, 0.5, 0.5], ["Pa", "1g", 0.5, 0, 0.5], ["S", "2m", 0.2412, 0, 0.7236], ["S", "2n", 0.2632, 0.5, 0.2631]], "relaxed_in": "r²SCAN", "starting_structure": "a calculated one from the Alexandria database"}, "ground_state": {"method": "r²SCAN", "program": "dft", "energy_above_hull_meV_per_atom": null}, "notes_on_the_results": {"notes": ["By their coarse meshes of k-points, the list's energies can be several meV off.", "The lowest orders that were compared lie within 1 meV per magnetic atom of each other, so in this method the crystal would order only below about 10 K, if at all, unless other pairs of spins couple more strongly.", "The magnetic order is undecided, since the lowest states are too close to rank with confidence. One of them has a net moment of 1.0 μB per formula unit, and the values are for another. Spins are opposed in all of the Pa–Pa pairs at 4.02 Å. The spins form alternating (010) layers, 4.0 Å apart.", "This is the lowest state found from nine collinear starts. The list's distances and energies, per Pa, are from rougher runs with fewer k-points, on the structure relaxed from parallel spins. With the full k-points, and relaxed only where that promised a gain, this state lies 0.5 meV per Pa below parallel spins. Relaxing this order promised next to no gain, so its structure is the one to which the parallel start relaxed. The gap depends on the order: in r²SCAN and on the same k-points, another state, with a net moment of 1.0 μB per formula unit, has a gap that is 0.19 eV narrower. The list leaves out further states, from +0.2 up.", "The f electrons can settle in several states here, and a plain start needn't reach the lowest. So after a first relaxation and search of the magnetic orders, the DFT code searched for it, on coarse settings and with no symmetry imposed. The r²SCAN structure and order were then found again, starting from that search's orbitals. A lower state may still exist, as in a larger cell. The starts and orders that this record tells of are the second search's. Each search of the orbitals was also tried with a negligible U, of 10⁻⁶ eV, which can change where it ends. The crystal isn't compared with competing phases, since their orbitals weren't searched in that way. The ground state wasn't run with spin–orbit coupling, since such a run can't be started from chosen orbitals here."]}}